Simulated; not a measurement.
{"formula": "RbMg(CO3)F", "space_group": "P-62m", "property": "elastic stiffness", "method": {"name": "r²SCAN, from the stresses under strains of about 1% with the atoms relaxed, at 0 K", "program": "dft", "known_error": "In our tests of r²SCAN on semiconductors and insulators without moments, the bulk modulus was typically 6% from the measured one (167 crystals), and the shear modulus 4%, mostly too high (57)."}, "notes": ["The constants are the independent ones, in Voigt's notation, with x along a and y in the plane of a and b.", "The first three moduli are a polycrystal's, as Hill's means of Reuss's and Voigt's bounds, and they give the sound speeds and the Debye temperature. The hydrostatic bulk modulus is a single crystal's, in the limit of zero pressure. The minimum conductivity is Cahill's estimate of what vibrations alone would carry in the same solid fully disordered, at high temperature, and isn't the crystal's.", "An elastically stable crystal can still have unstable vibrations.", "The remaining notes are on the crystal's structure and ground state.", "The gap in r²SCAN is typically 20 to 30% too narrow, by our tests."], "structure": {"cell": {"a": 9.017, "c": 3.934}, "sites": [["Rb", "3f", 0.3846, 0, 0], ["Mg", "3g", 0.7211, 0, 0.5], ["C", "1b", 0, 0, 0.5], ["C", "2d", "1/3", "2/3", 0.5], ["O", "3g", 0.1425, 0, 0.5], ["O", "6k", 0.2012, 0.6849, 0.5], ["F", "3f", 0.7233, 0, 0]], "relaxed_in": "r²SCAN", "starting_structure": "a measured one from the Crystallography Open Database"}, "values": {"bulk_modulus_GPa": 70.7, "shear_modulus_GPa": 31.3, "young_modulus_GPa": 81.8, "poisson_ratio": 0.31, "elastically_stable": true, "elastic_constants_GPa": {"C11": 141, "C12": 62.8, "C13": 33.2, "C33": 110, "C44": 20.4}, "density_g_per_cm3": 3.4, "hydrostatic_bulk_modulus_GPa": 69.3, "bulk_modulus_bounds_GPa": [69.3, 72.1], "shear_modulus_bounds_GPa": [29.2, 33.4], "universal_anisotropy_index": 0.76, "bulk_over_shear_modulus": 2.26, "young_moduli_along_x_y_z_GPa": [109, 109, 98.8], "linear_compressibilities_along_x_y_z_per_TPa": [3.81, 3.81, 6.82], "longitudinal_sound_speed_km_per_s": 5.75, "transverse_sound_speed_km_per_s": 3.04, "mean_sound_speed_km_per_s": 3.39, "debye_temperature_K": 428, "minimum_lattice_thermal_conductivity_W_per_m_K": 1.2}, "ground_state": {"method": "r²SCAN", "program": "dft", "energy_above_hull_meV_per_atom": 0, "magnetic_order": "none"}, "run_times": {"this_property": ["r²SCAN relaxation in a fixed cell for the elastic constants, 5 runs (21 atoms, 128 k-points): from 15 s (3 steps) to 41 s (5 steps) on 16 vCPUs (AMD EPYC), summing to 2.1 min."]}}